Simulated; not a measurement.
{"formula": "Ti2VCo", "space_group": "P4/mmm", "property": "magnetic moments under pressure", "method": {"name": "r²SCAN, from cells of slightly less and more volume with the shape and atoms relaxed, at 0 K", "program": "dft", "known_error": "In our tests of r²SCAN on three strongly magnetic metals, the net moment's fall with pressure was within 12% of the measured one in two of them, but three times too small in YFe₂, and in 29 crystals whose d ln m/d ln V was 1 or more, another meta-GGA found no magnetic order in half, and typically differed by a factor of two in the rest."}, "notes": ["The remaining notes are on the crystal's structure and ground state.", "r²SCAN puts the magnetic metals Cr, Fe and Co too low in energy beside many of their compounds, so one that has been made can seem unstable, most of all where that element is among its competing phases.", "r²SCAN can give a metal moments that are too large, or that the real one lacks, and can choose the wrong order."], "caution": "The crystal's structure or ground state is in some doubt; see the notes after the results.", "values": {"log_moment_slope_with_log_volume": 2.23, "hydrostatic_bulk_modulus_GPa": 126}, "structure": {"cell": {"a": 3.051, "c": 6.234}, "sites": [["Ti", "2g", 0, 0, 0.264], ["V", "1c", 0.5, 0.5, 0], ["Co", "1d", 0.5, 0.5, 0.5]], "relaxed_in": "r²SCAN", "starting_structure": "a calculated one from the Alexandria database"}, "ground_state": {"method": "r²SCAN", "program": "dft", "energy_above_hull_meV_per_atom": 6, "magnetic_order": "antiferromagnetic", "kind_of_order_is_decided_in_this_method": false}, "notes_on_the_results": {"notes": ["With 2% less and more volume (steps of 0.02 in ln V), and the shape and atoms relaxed, in the same magnetic order, the pressure changes by +2.63 and −2.39 GPa, which is a bulk modulus of 126 GPa. Each 1% of volume changes a by 0.38% and c by 0.25%.", "The integral of the spin density's size, which is 1.07 μB per atom, changes by −4.46% when squeezed and by +4.44% when stretched, so d ln m/d ln V is 2.23.", "The remaining notes are on the crystal's structure and ground state.", "Learned potentials relaxed some other structures of this formula and put them higher, and DFT didn't calculate them, so one may still be lower.", "The magnetic order is undecided, since the lowest states are too close to rank with confidence.", "In its magnetic order, a distortion shifts atoms by up to 0.02 Å, which is averaged out in the structure that is given."]}, "run_times": {"this_property": ["r²SCAN relaxation in a fixed cell, 7 runs (16 atoms, 384 k-points, spin-polarised): from 19 s (2 steps) to 51 s (4 steps) on 16 vCPUs, summing to 4.2 min."]}}